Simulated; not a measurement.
{"formula": "BiTeI", "space_group": "P3m1", "property": "the optical frequencies, with the atoms that move in each", "method": {"name": "lattice dynamics at Γ, starting from the crystal as relaxed in HSEsol", "program": "our DFT code", "run_in": "HSEsol", "as_run": ["Our DFT code calculated the vibrations at Γ by perturbation theory in HSEsol, for the relaxed crystal."], "in_general": "The harmonic frequencies at the zone centre of the primitive cell are calculated in the ground state's own method and magnetic order, for a metal or an insulator. They leave out the longitudinal shift, anharmonicity and the rest of the zone, so they can't show that a crystal is stable. Against 15 or more crystals' measurements, r²SCAN's and HSE06's highest frequency was typically 2 or 3% off, more if soft. Our DFT code gives the force constants, or VASP the forces on displaced atoms, from which our own scripts take them. The scripts impose the crystal's symmetry and the acoustic sum rule, and find the modes.", "caveats": ["It is sometimes given in P3, a subgroup of this structure's P3m1."]}, "notes": ["Our DFT code calculated the vibrations at Γ by perturbation theory in HSEsol, for the relaxed crystal."], "structure": {"cell": {"a": 4.329, "c": 6.94}, "sites": [["Bi", "1a", 0, 0, 0], ["Te", "1b", "1/3", "2/3", 0.2416], ["I", "1c", "2/3", "1/3", 0.7015]], "relaxed_in": "HSEsol", "starting_structure": "a calculated one from the Materials Project"}, "values": {"lowest_optical_vibration_at_Γ_in_cm⁻¹": 62, "highest_vibration_at_Γ_without_the_longitudinal_shift_in_cm⁻¹": 156}, "notes_on_the_results": {"notes": ["Optical vibrations at Γ in cm⁻¹, each with the element that has the largest share of its kinetic energy: 62 (×2, 66% I), 100 (70% I), 112 (×2, 72% Te), 156 (51% Te). In a polar crystal these are the transverse frequencies.", "Each element's frequency in cm⁻¹, if one of its atoms moved in every primitive cell, all in step, with the other atoms held, as a root mean square over sites and directions: Bi 82, Te 105 and I 70. The root mean square of all the frequencies at Γ, with the three acoustic ones as zero, is 87 cm⁻¹."]}, "run_times": {"this_calculation": ["Our DFT code, HSEsol DFPT Γ-point phonons with their ground state (3 atoms, 196 k-points): 2.7 min on 32 vCPUs (Intel Xeon)."]}}